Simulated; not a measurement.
{"formula": "Cd2GeP4", "space_group": "Pnma", "property": "self-trapping of a carrier as a small polaron", "of": {"carrier": "hole"}, "method": {"name": "r²SCAN supercell at one k-point, searched from several distortions in PBEsol, with the carrier's self-interaction avoided by taking its energy from an orbital of the distorted, neutral cell and its forces from a run with a twentieth of it", "program": "VASP 6.6.1, with our DFT code for the permittivities", "known_error": "In 34 cases in oxides and halides, of which only three were free holes, it agreed with measurement on whether a carrier traps itself."}, "notes": ["Only a few of the crystal's bonds and sites were distorted, so a trap elsewhere isn't ruled out."], "structure": {"cell": {"a": 7.056, "b": 7.043, "c": 12.35}, "sites": [["Cd", "8d", 0.0914, 0.0185, 0.1331], ["Ge", "4c", 0.418, 0.25, 0.9206], ["P", "4c", 0.0959, 0.25, 0.4168], ["P", "4c", 0.0992, 0.25, 0.9621], ["P", "8d", 0.0433, 0.5151, 0.6708]], "relaxed_in": "r²SCAN", "starting_structure": "a guess, made by putting other elements into another crystal's structure, and relaxing or resizing it with learned potentials"}, "values": {"trapping_energy_eV": 0.0}, "ground_state": {"method": "r²SCAN", "program": "our DFT code", "energy_above_hull_meV_per_atom": 31, "magnetic_order": "none"}, "notes_on_the_results": {"notes": ["The supercell has 56 atoms, and its images lie 10.0 Å apart. In that cell, at one mean-value k-point, away from Γ, VASP relaxed five starting distortions with PBEsol, in which none bound the hole, and then the likeliest of them with r²SCAN. In r²SCAN, at that k-point, the undistorted cell's highest filled orbital is 66% on P, 19% on Cd and 15% on Ge, counting only what lies within spheres about the atoms.", "No self-trapped hole was found. From the likeliest starting structure it spread too far to count as localised in both functionals, even when the forces that it exerts on the atoms were artificially increased. So the trapping energy is given as 0. A large polaron, wider than the cell, isn't ruled out.", "A starting distortion around a single atom was calculated for P and Cd, and for no other element. A lower state may have been missed, since the starting structures covered two of the three sites of P and not the site of Ge. The valence-band top is mixed with Cd's 4d levels, which r²SCAN puts too high. That favours a free hole, so a hole that would trap itself may have been missed.", "The remaining notes are on the crystal's structure and ground state.", "At its size, the gap in r²SCAN is typically 20 to 40% too narrow, by our tests, and can be under half the real one."]}, "run_times": {"this_property": ["Our DFT code, r²SCAN single point (28 atoms, 18 k-points): 19 s on 4 vCPUs (AMD EPYC).", "Our DFT code, r²SCAN DFPT Γ-point phonons, permittivity and Born charges with their ground state (28 atoms, 48 k-points, 320-point k-mesh for the density and further k-points of its own for the field's response): 7.6 min on 16 vCPUs (AMD EPYC)."]}}